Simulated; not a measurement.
{"material": "CuS₂ on GaN(0001)", "family": "contacts to nitride semiconductors", "design": {"semiconductor": "GaN", "face": "(0001)", "contact": "CuS2"}, "name": "CuS₂ on GaN(0001)", "semiconductor": "GaN", "semiconductor_face": "(0001)", "contact": "CuS2", "contact_structure": "relaxed from COD 9000742", "contact_space_group": "Pa-3", "spin": "none, so any magnetic order is left out", "terminating_element": null, "segregated_element": null, "method": "Periodic cells of alternating semiconductor and contact, each with two interfaces and its own orientation of the contact, which takes the strain. The learned potential PET-MAD chose each cell's endings and arrangement. Our DFT code then relaxed all but the semiconductor's middle in r²SCAN (PAW, 480 eV). The potential searched cell 3 twice, on slabs with 6 and with 12 Å of the contact, and the first structure was kept unless the second was over 0.02 J/m² lower by that potential. A barrier joins r²SCAN's Fermi level to the bulk's HSE06 band edges through the electrostatic potential in that middle, with spin–orbit coupling in the valence edge. It is the named face's, and the interface energy is the mean of that face's and the opposite one's. The interface energy is against the bulk semiconductor and the strained contact, whose strain energy is the learned potential's, at the chemical potentials given, which are in the middle of any range that is left free, and against the pure element for any added atoms. That with no reservoir has each cell at the potentials that favour it least, of those that the two crystals allow. A relaxation has settled once its forces are under 0.12 eV/Å and the next step promises under 0.03 eV, or once they are under 0.35 eV/Å and two steps have gained under 0.03 eV.", "check_against_measurements": {"summary": "This method failed its comparison with measurements on such contacts. Against published electron barriers of 13 contacts on GaN and AlN, it was 1.16 eV off (root mean square), though studies of n-type and p-type layers differ by more than that among themselves. Within one study, the difference between two contacts was 1.00 eV off, which is worse than the 0.42 eV of predicting none. AlGaN₂, BN, most compounds and interface energies are unchecked. That comparison came before the search was made to favour stoichiometric faces, and a rerun of most of its cases was still worse than predicting none. The calculated gaps of GaN and AlN are 3.15 and 5.61 eV, against a measured 3.43 (Liu et al., MRS Proceedings) and 6.02 (Physical Review B 82, 075208, 2010). So these values are this method's, and aren't known to be a real contact's.", "properties": {}}, "notes": ["on this polar face the barrier is rough, as the potential's slope in the semiconductor's middle is followed in a straight line to the face", "every interface is clean and at 0 K; the search lets the outer 3 to 4 Å of each crystal mix, which for a reactive metal can take up most or all of the contact, as that may be only 11 Å thick", "the search is short and can miss the lowest arrangement, and the barriers have no image lowering or band bending", "the k-mesh is shifted to leave out the zone's centre, so states at a band's very edge aren't sampled; a negative barrier means that the Fermi level lies in the band, and its size is rough", "VASP supplied the band edges' small steps from the k-mesh to the true extrema, and the spin–orbit shift", "in choosing the cells, any more or less N than a stoichiometric face has was priced at whichever end of the semiconductor's range of chemical potentials favours it least", "the search could add or remove outer atoms, so the element that meets the contact needn't be the one that usually ends this face"], "electron_barrier_eV": 0.66, "hole_barrier_eV": 2.49, "hse06_band_gap_eV": 3.15, "interface_energy_J_per_m2": 0.54, "interface_energy_with_no_reservoir_J_per_m2": 0.96, "values_are": "means over the cells", "cells_without_a_result": 0, "barrier_standard_error_eV": 0.16, "barrier_standard_error_is": "from the 0.27 eV by which such a contact's cells usually scatter", "chemical_potentials_against_the_elements_eV": {"Ga": -0.65, "N": -0.65, "Cu": -0.28, "S": -0.14}, "cells": [{"contact_face": "(111)", "contact_strains_percent": [3.1, 3.1], "area_angstrom2": 61.6, "formula": "Cu16Ga69N63S35", "electron_barrier_eV": 0.61, "hole_barrier_eV": 2.54, "interface_energy_J_per_m2": 0.3, "rough_electron_barrier_at_the_opposite_face_eV": null, "k_mesh": [4, 4, 1], "largest_force_eV_per_angstrom": 0.078, "relaxation_settled": true, "thickest_mixed_layer_angstrom": 0.0, "contact_atoms": 51, "contact_atoms_over_3.6_angstrom_from_the_semiconductors": 37, "structure_from_the_learned_potential": {"lattice_angstrom": [[-1.594, -8.284, 0.0], [6.377, -5.523, 0.0], [2.906, 1.202, 39.793]], "species": ["S", "S", "S", "S", "S", "S", "Cu", "S", "Cu", "Cu", "Cu", "S", "S", "S", "S", "Ga", "Ga", "Ga", "Ga", "Ga", "Ga", "N", "N", "N", "N", "N", "N", "N", "Ga", "Ga", "Ga", "Ga", "Ga", "Ga", "Ga", "N", "N", "N", "N", "N", "N", "N", "Ga", "Ga", "Ga", "Ga", "Ga", "Ga", "Ga", "N", "N", "N", "N", "N", "N", "N", "Ga", "Ga", "Ga", "Ga", "Ga", "Ga", "Ga", "N", "N", "N", "N", "N", "N", "N", "Ga", "Ga", "Ga", "Ga", "Ga", "Ga", "Ga", "N", "N", "N", "N", "N", "N", "N", "Ga", "Ga", "Ga", "Ga", "Ga", "Ga", "Ga", "N", "N", "N", "N", "N", "N", "N", "Ga", "Ga", "Ga", "Ga", "Ga", "Ga", "Ga", "N", "N", "N", "N", "N", "N", "N", "Ga", "Ga", "Ga", "Ga", "Ga", "Ga", "Ga", "N", "N", "N", "N", "N", "N", "N", "Ga", "Ga", "Ga", "Ga", "Ga", "Ga", "Ga", "N", "N", "N", "N", "N", "N", "N", "Ga", "Ga", "Ga", "Ga", "Ga", "Ga", "Ga", "S", "S", "S", "S", "S", "S", "S", "Cu", "Cu", "Cu", "Cu", "S", "S", "S", "S", "S", "S", "S", "S", "Cu", "Cu", "Cu", "Cu", "S", "S", "S", "S", "S", "S", "S", "S", "Cu", "Cu", "Cu", "Cu", "S"], "cartesian_positions_angstrom": [[-0.175, -7.682, -17.417], [5.216, -7.37, -17.502], [2.37, -3.014, -17.424], [1.772, -8.056, -16.828], [4.479, -5.554, -16.844], [1.146, -4.487, -16.608], [-1.853, -7.107, -15.928], [4.191, -10.41, -16.1], [1.923, -10.102, -15.912], [2.525, -6.162, -15.867], [-0.589, -3.251, -15.795], [-0.042, -2.193, -13.754], [1.582, -10.141, -13.688], [2.926, -7.145, -13.71], [5.108, -4.471, -13.664], [1.165, -8.135, -12.618], [1.667, -3.244, -12.623], [4.605, -8.602, -12.611], [-1.211, -8.293, -12.6], [3.537, -10.734, -12.593], [3.018, -5.201, -12.593], [1.591, -8.278, -10.707], [1.593, -2.775, -10.712], [4.768, -8.27, -10.704], [0.011, -0.03, -10.696], [3.202, -11.036, -10.689], [3.213, -5.51, -10.688], [0.003, -5.524, -10.666], [4.789, -6.443, -10.07], [-0.006, -3.731, -10.063], [1.56, -6.41, -10.062], [4.835, -11.951, -10.062], [0.009, -9.232, -10.031], [3.177, -9.188, -10.028], [3.208, -3.668, -10.03], [4.787, -6.443, -8.112], [0.007, -9.21, -8.093], [-0.001, -3.67, -8.099], [3.187, -9.202, -8.091], [1.608, -6.446, -8.098], [4.777, -11.975, -8.098], [3.192, -3.677, -8.092], [0.002, -5.522, -7.48], [3.194, -5.526, -7.462], [6.376, -5.523, -7.461], [4.788, -8.278, -7.459], [3.197, -11.047, -7.454], [1.591, -2.765, -7.451], [1.596, -8.276, -7.451], [3.191, -11.044, -5.505], [1.594, -8.284, -5.504], [0.002, -5.522, -5.516], [4.782, -8.282, -5.508], [3.192, -5.522, -5.51], [1.596, -2.763, -5.504], [0.002, -0.003, -5.509], [3.192, -3.682, -4.867], [0.001, -9.205, -4.866], [4.788, -11.966, -4.87], [3.19, -9.203, -4.867], [1.595, -6.439, -4.87], [-0.0, -3.684, -4.87], [4.784, -6.442, -4.867], [3.188, -3.682, -2.917], [0.0, -9.204, -2.917], [4.783, -11.965, -2.917], [3.188, -9.204, -2.917], [1.594, -6.443, -2.917], [0.0, -3.682, -2.917], [4.783, -6.443, -2.917], [3.188, -11.045, -2.277], [1.594, -8.284, -2.277], [0.0, -5.522, -2.277], [4.783, -8.284, -2.277], [3.188, -5.522, -2.277], [1.594, -2.761, -2.277], [0.0, 0.0, -2.277], [3.188, -11.045, -0.32], [1.594, -8.284, -0.32], [0.0, -5.522, -0.32], [4.783, -8.284, -0.32], [3.188, -5.522, -0.32], [1.594, -2.761, -0.32], [0.0, 0.0, -0.32], [3.188, -3.682, 0.32], [0.0, -9.204, 0.32], [4.783, -11.965, 0.32], [3.188, -9.204, 0.32], [1.594, -6.443, 0.32], [0.0, -3.682, 0.32], [4.783, -6.443, 0.32], [3.188, -3.682, 2.277], [0.0, -9.204, 2.277], [4.783, -11.965, 2.277], [3.188, -9.204, 2.277], [1.594, -6.443, 2.277], [0.0, -3.682, 2.277], [4.783, -6.443, 2.277], [3.188, -11.045, 2.917], [1.594, -8.284, 2.917], [0.0, -5.522, 2.917], [4.783, -8.284, 2.917], [3.188, -5.522, 2.917], [1.594, -2.761, 2.917], [0.0, 0.0, 2.917], [3.189, -11.047, 4.878], [1.592, -8.283, 4.882], [0.0, -5.52, 4.874], [4.784, -8.287, 4.875], [3.186, -5.523, 4.877], [1.587, -2.76, 4.875], [-0.0, -0.002, 4.878], [3.181, -3.678, 5.495], [-0.001, -9.207, 5.509], [4.79, -11.965, 5.5], [3.191, -9.203, 5.502], [1.589, -6.439, 5.507], [-0.001, -3.684, 5.51], [4.78, -6.447, 5.497], [3.174, -3.673, 7.454], [4.775, -6.451, 7.458], [4.797, -11.97, 7.463], [3.195, -9.206, 7.468], [-0.001, -3.685, 7.477], [1.582, -6.432, 7.475], [-0.002, -9.21, 7.481], [3.191, -11.061, 8.05], [1.6, -8.276, 8.068], [3.188, -5.51, 8.063], [6.363, -5.526, 8.074], [4.791, -8.287, 8.102], [1.582, -2.767, 8.113], [-0.007, -5.511, 8.13], [3.201, -11.087, 9.994], [3.185, -5.483, 10.016], [6.338, -5.543, 10.037], [1.611, -8.27, 10.039], [4.788, -8.288, 10.08], [1.566, -2.761, 10.102], [-0.011, -5.504, 10.129], [3.191, -9.234, 10.595], [-0.018, -9.187, 10.626], [1.608, -6.426, 10.657], [4.739, -6.44, 10.664], [3.187, -3.652, 10.666], [4.774, -11.996, 10.693], [-0.02, -3.66, 10.86], [3.402, -9.974, 12.769], [0.12, -8.607, 12.827], [2.187, -5.857, 12.866], [4.168, -6.56, 12.963], [-1.152, -6.975, 12.988], [3.458, -3.094, 12.982], [-0.005, -3.588, 13.186], [1.563, -2.217, 14.185], [4.397, -8.775, 14.484], [5.165, -4.859, 14.566], [1.415, -6.337, 14.941], [2.19, -8.462, 15.261], [0.307, -0.913, 15.744], [4.245, -11.136, 15.827], [3.221, -5.22, 15.878], [5.403, -7.858, 16.444], [-0.214, -5.978, 16.459], [2.46, -3.4, 16.372], [2.179, -8.494, 17.265], [2.931, -10.775, 17.788], [3.711, -6.636, 17.831], [-0.315, -8.031, 17.789], [0.499, -3.872, 17.737], [5.26, -4.817, 18.401], [1.924, -5.443, 19.037], [1.208, -1.822, 19.035], [4.876, -9.851, 19.091], [0.664, -6.88, 19.737], [1.508, -10.498, 19.72], [4.234, -8.04, 19.791], [5.264, -4.826, 20.428], [6.165, -7.087, 21.011], [5.308, -11.268, 21.016], [2.952, -4.341, 21.058], [2.157, -8.479, 21.06], [0.707, -3.764, 21.621]]}, "structure_relaxed_in_r2scan": {"lattice_angstrom": [[-1.594, -8.284, 0.0], [6.377, -5.523, 0.0], [2.929, 1.227, 39.867]], "species": ["S", "S", "S", "S", "S", "S", "Cu", "S", "Cu", "Cu", "Cu", "S", "S", "S", "S", "Ga", "Ga", "Ga", "Ga", "Ga", "Ga", "N", "N", "N", "N", "N", "N", "N", "Ga", "Ga", "Ga", "Ga", "Ga", "Ga", "Ga", "N", "N", "N", "N", "N", "N", "N", "Ga", "Ga", "Ga", "Ga", "Ga", "Ga", "Ga", "N", "N", "N", "N", "N", "N", "N", "Ga", "Ga", "Ga", "Ga", "Ga", "Ga", "Ga", "N", "N", "N", "N", "N", "N", "N", "Ga", "Ga", "Ga", "Ga", "Ga", "Ga", "Ga", "N", "N", "N", "N", "N", "N", "N", "Ga", "Ga", "Ga", "Ga", "Ga", "Ga", "Ga", "N", "N", "N", "N", "N", "N", "N", "Ga", "Ga", "Ga", "Ga", "Ga", "Ga", "Ga", "N", "N", "N", "N", "N", "N", "N", "Ga", "Ga", "Ga", "Ga", "Ga", "Ga", "Ga", "N", "N", "N", "N", "N", "N", "N", "Ga", "Ga", "Ga", "Ga", "Ga", "Ga", "Ga", "N", "N", "N", "N", "N", "N", "N", "Ga", "Ga", "Ga", "Ga", "Ga", "Ga", "Ga", "S", "S", "S", "S", "S", "S", "S", "Cu", "Cu", "Cu", "Cu", "S", "S", "S", "S", "S", "S", "S", "S", "Cu", "Cu", "Cu", "Cu", "S", "S", "S", "S", "S", "S", "S", "S", "Cu", "Cu", "Cu", "Cu", "S"], "cartesian_positions_angstrom": [[-0.242, -7.697, -17.414], [5.157, -7.358, -17.516], [2.368, -3.042, -17.448], [1.718, -8.058, -16.854], [4.426, -5.528, -16.908], [1.136, -4.492, -16.617], [-1.92, -7.124, -15.883], [4.183, -10.393, -16.137], [1.906, -10.114, -15.929], [2.495, -6.179, -15.861], [-0.586, -3.219, -15.808], [-0.047, -2.216, -13.758], [1.592, -10.146, -13.699], [2.913, -7.132, -13.726], [5.133, -4.465, -13.668], [1.169, -8.143, -12.616], [1.672, -3.236, -12.615], [4.618, -8.613, -12.592], [-1.201, -8.267, -12.574], [3.537, -10.733, -12.582], [2.995, -5.209, -12.578], [1.595, -8.281, -10.705], [1.595, -2.771, -10.707], [4.771, -8.271, -10.689], [0.011, -0.024, -10.678], [3.199, -11.038, -10.684], [3.211, -5.511, -10.679], [0.002, -5.524, -10.664], [4.789, -6.442, -10.073], [-0.003, -3.73, -10.066], [1.558, -6.414, -10.067], [4.832, -11.948, -10.06], [0.01, -9.228, -10.03], [3.178, -9.19, -10.027], [3.205, -3.669, -10.03], [4.787, -6.443, -8.109], [0.009, -9.209, -8.089], [0.0, -3.67, -8.093], [3.188, -9.202, -8.086], [1.609, -6.447, -8.094], [4.777, -11.974, -8.09], [3.192, -3.676, -8.088], [0.003, -5.522, -7.482], [3.195, -5.526, -7.465], [6.376, -5.524, -7.464], [4.788, -8.278, -7.462], [3.196, -11.047, -7.455], [1.592, -2.765, -7.453], [1.597, -8.277, -7.453], [3.191, -11.044, -5.501], [1.595, -8.284, -5.5], [0.002, -5.522, -5.514], [4.782, -8.282, -5.505], [3.192, -5.522, -5.506], [1.596, -2.762, -5.5], [0.002, -0.003, -5.506], [3.191, -3.682, -4.872], [0.001, -9.205, -4.872], [4.788, -11.966, -4.876], [3.19, -9.203, -4.872], [1.595, -6.44, -4.876], [-0.0, -3.684, -4.875], [4.784, -6.443, -4.872], [3.188, -3.682, -2.917], [0.0, -9.204, -2.917], [4.783, -11.965, -2.917], [3.188, -9.204, -2.917], [1.594, -6.443, -2.917], [0.0, -3.682, -2.917], [4.783, -6.443, -2.917], [3.188, -11.045, -2.277], [1.594, -8.284, -2.277], [0.0, -5.522, -2.277], [4.783, -8.284, -2.277], [3.188, -5.522, -2.277], [1.594, -2.761, -2.277], [0.0, 0.0, -2.277], [3.188, -11.045, -0.32], [1.594, -8.284, -0.32], [0.0, -5.522, -0.32], [4.783, -8.284, -0.32], [3.188, -5.522, -0.32], [1.594, -2.761, -0.32], [0.0, 0.0, -0.32], [3.188, -3.682, 0.32], [0.0, -9.204, 0.32], [4.783, -11.965, 0.32], [3.188, -9.204, 0.32], [1.594, -6.443, 0.32], [0.0, -3.682, 0.32], [4.783, -6.443, 0.32], [3.188, -3.682, 2.277], [0.0, -9.204, 2.277], [4.783, -11.965, 2.277], [3.188, -9.204, 2.277], [1.594, -6.443, 2.277], [0.0, -3.682, 2.277], [4.783, -6.443, 2.277], [3.188, -11.045, 2.917], [1.594, -8.284, 2.917], [0.0, -5.522, 2.917], [4.783, -8.284, 2.917], [3.188, -5.522, 2.917], [1.594, -2.761, 2.917], [0.0, 0.0, 2.917], [3.192, -11.046, 4.877], [1.594, -8.283, 4.881], [0.002, -5.519, 4.873], [4.786, -8.287, 4.874], [3.187, -5.523, 4.875], [1.591, -2.76, 4.873], [0.003, -0.002, 4.876], [3.184, -3.678, 5.494], [0.001, -9.208, 5.508], [4.792, -11.966, 5.5], [3.193, -9.203, 5.502], [1.59, -6.439, 5.505], [0.003, -3.683, 5.51], [4.783, -6.446, 5.495], [3.179, -3.672, 7.449], [4.78, -6.451, 7.45], [4.802, -11.969, 7.459], [3.198, -9.206, 7.463], [0.006, -3.684, 7.473], [1.588, -6.432, 7.467], [0.003, -9.21, 7.474], [3.196, -11.063, 8.054], [1.602, -8.275, 8.072], [3.194, -5.51, 8.063], [6.368, -5.528, 8.074], [4.796, -8.287, 8.101], [1.588, -2.766, 8.119], [0.0, -5.511, 8.13], [3.21, -11.085, 9.996], [3.196, -5.482, 10.006], [6.344, -5.544, 10.029], [1.612, -8.267, 10.034], [4.794, -8.289, 10.066], [1.582, -2.756, 10.103], [-0.002, -5.505, 10.118], [3.199, -9.233, 10.594], [-0.015, -9.18, 10.641], [1.618, -6.42, 10.669], [4.742, -6.443, 10.675], [3.2, -3.654, 10.676], [4.786, -11.999, 10.69], [-0.013, -3.658, 10.863], [3.275, -9.833, 12.796], [0.077, -8.607, 12.846], [2.176, -5.847, 12.86], [4.165, -6.589, 12.948], [-1.176, -6.95, 12.982], [3.468, -3.104, 12.996], [-0.006, -3.5, 13.157], [1.643, -2.25, 14.27], [4.489, -9.076, 14.623], [5.07, -4.812, 14.428], [1.456, -6.336, 14.954], [2.281, -8.427, 15.328], [0.334, -0.976, 15.761], [4.261, -11.169, 15.844], [3.275, -5.217, 15.89], [5.478, -7.933, 16.485], [-0.202, -6.062, 16.475], [2.493, -3.399, 16.368], [2.238, -8.474, 17.327], [2.917, -10.778, 17.825], [3.7, -6.642, 17.892], [-0.273, -8.049, 17.79], [0.497, -3.881, 17.754], [5.136, -4.814, 18.44], [1.823, -5.381, 19.041], [1.21, -1.748, 19.076], [4.845, -9.856, 19.158], [0.597, -6.823, 19.772], [1.497, -10.423, 19.768], [4.213, -8.04, 19.84], [5.141, -4.851, 20.46], [6.12, -7.078, 21.036], [5.313, -11.226, 21.063], [2.924, -4.311, 21.084], [2.12, -8.451, 21.134], [0.736, -3.716, 21.671]]}}, {"contact_face": "(111)", "contact_strains_percent": [3.1, 3.1], "area_angstrom2": 61.6, "formula": "Cu18Ga61N56S36", "electron_barrier_eV": 0.62, "hole_barrier_eV": 2.53, "interface_energy_J_per_m2": 0.51, "rough_electron_barrier_at_the_opposite_face_eV": null, "k_mesh": [4, 4, 1], "largest_force_eV_per_angstrom": 0.118, "relaxation_settled": true, "thickest_mixed_layer_angstrom": 0.0, "contact_atoms": 54, "contact_atoms_over_3.6_angstrom_from_the_semiconductors": 37, "structure_from_the_learned_potential": {"lattice_angstrom": [[-1.594, 8.284, 0.0], [-6.377, -5.523, 0.0], [-1.994, -2.855, 37.394]], "species": ["S", "S", "S", "S", "S", "S", "S", "Cu", "Cu", "Cu", "Cu", "S", "S", "S", "S", "S", "Ga", "Ga", "Cu", "Ga", "Ga", "Ga", "N", "N", "N", "N", "N", "N", "N", "Ga", "Ga", "Ga", "Ga", "Ga", "Ga", "Ga", "N", "N", "N", "N", "N", "N", "N", "Ga", "Ga", "Ga", "Ga", "Ga", "Ga", "Ga", "N", "N", "N", "N", "N", "N", "N", "Ga", "Ga", "Ga", "Ga", "Ga", "Ga", "Ga", "N", "N", "N", "N", "N", "N", "N", "Ga", "Ga", "Ga", "Ga", "Ga", "Ga", "Ga", "N", "N", "N", "N", "N", "N", "N", "Ga", "Ga", "Ga", "Ga", "Ga", "Ga", "Ga", "N", "N", "N", "N", "N", "N", "N", "Ga", "Ga", "Ga", "Ga", "Ga", "Ga", "Ga", "N", "N", "N", "N", "N", "N", "N", "Ga", "Ga", "Ga", "Ga", "Ga", "Ga", "Ga", "N", "N", "N", "N", "N", "N", "N", "Ga", "Ga", "Ga", "Ga", "Ga", "Ga", "Ga", "S", "S", "S", "S", "S", "S", "S", "Cu", "Cu", "Cu", "Cu", "Cu", "S", "S", "S", "S", "S", "S", "S", "S", "Cu", "Cu", "Cu", "Cu", "S", "S", "S", "S", "S", "S", "S", "S", "Cu", "Cu", "Cu", "Cu", "S"], "cartesian_positions_angstrom": [[-4.285, 4.549, -14.798], [-4.779, -0.79, -14.786], [-1.058, -0.464, -14.748], [-4.137, 1.085, -14.218], [-6.21, 4.172, -14.137], [-1.299, 6.387, -14.11], [-1.345, 2.879, -13.476], [-2.649, 4.778, -13.214], [-5.889, 2.116, -13.177], [-5.472, -2.262, -13.104], [-2.15, 0.714, -13.072], [-3.279, -0.044, -11.238], [-7.937, 2.74, -11.137], [-4.832, 2.738, -11.122], [-2.963, 5.113, -11.028], [-5.294, -2.191, -10.876], [-1.678, -1.101, -10.112], [-2.912, 1.934, -10.082], [-5.088, 4.731, -10.056], [-0.421, 1.914, -10.002], [-7.256, -0.714, -9.952], [-6.329, 1.51, -9.967], [-1.596, -0.95, -8.184], [-3.194, 1.855, -8.127], [-1.513, 4.587, -8.091], [-6.407, -3.698, -8.089], [-4.807, 4.619, -8.093], [-6.371, 1.841, -8.056], [-4.806, -0.904, -7.96], [-4.787, -2.723, -7.498], [-3.187, 5.48, -7.528], [-3.229, -0.019, -7.519], [-4.783, 2.8, -7.493], [-0.01, -0.008, -7.49], [-1.601, 2.761, -7.43], [-6.32, -0.001, -7.356], [-4.791, -2.778, -5.492], [-6.386, 0.014, -5.426], [-3.163, 0.006, -5.519], [-4.776, 2.758, -5.515], [-0.005, -0.003, -5.525], [-1.599, 2.766, -5.488], [-3.18, 5.521, -5.54], [-6.373, -3.683, -4.876], [-1.603, 4.609, -4.863], [-4.767, -0.928, -4.892], [-6.374, 1.858, -4.868], [-1.593, -0.925, -4.885], [-3.191, 1.832, -4.875], [-4.783, 4.604, -4.892], [-6.377, -3.682, -2.917], [-1.594, 4.602, -2.917], [-4.783, -0.92, -2.917], [-6.377, 1.841, -2.917], [-1.594, -0.92, -2.917], [-3.188, 1.841, -2.917], [-4.783, 4.602, -2.917], [-4.783, -2.761, -2.277], [-6.377, 0.0, -2.277], [-3.188, 0.0, -2.277], [-4.783, 2.761, -2.277], [0.0, 0.0, -2.277], [-1.594, 2.761, -2.277], [-3.188, 5.522, -2.277], [-4.783, -2.761, -0.32], [-6.377, 0.0, -0.32], [-3.188, 0.0, -0.32], [-4.783, 2.761, -0.32], [0.0, 0.0, -0.32], [-1.594, 2.761, -0.32], [-3.188, 5.522, -0.32], [-6.377, -3.682, 0.32], [-1.594, 4.602, 0.32], [-4.783, -0.92, 0.32], [-6.377, 1.841, 0.32], [-1.594, -0.92, 0.32], [-3.188, 1.841, 0.32], [-4.783, 4.602, 0.32], [-6.377, -3.682, 2.277], [-1.594, 4.602, 2.277], [-4.783, -0.92, 2.277], [-6.377, 1.841, 2.277], [-1.594, -0.92, 2.277], [-3.188, 1.841, 2.277], [-4.783, 4.602, 2.277], [-4.783, -2.761, 2.917], [-6.377, 0.0, 2.917], [-3.188, 0.0, 2.917], [-4.783, 2.761, 2.917], [0.0, 0.0, 2.917], [-1.594, 2.761, 2.917], [-3.188, 5.522, 2.917], [-4.781, -2.761, 4.88], [-6.38, -0.003, 4.879], [-3.19, 0.001, 4.874], [-4.783, 2.758, 4.879], [0.0, 0.002, 4.88], [-1.6, 2.761, 4.878], [-3.188, 5.522, 4.879], [-6.381, -3.676, 5.5], [-1.595, 4.599, 5.507], [-4.781, -0.917, 5.501], [-6.376, 1.838, 5.504], [-1.598, -0.918, 5.496], [-3.191, 1.837, 5.509], [-4.78, 4.598, 5.501], [-1.6, -0.911, 7.458], [-4.779, -0.915, 7.466], [-6.387, -3.664, 7.465], [-4.773, 4.594, 7.468], [-3.198, 1.828, 7.477], [-6.378, 1.831, 7.472], [-1.599, 4.594, 7.478], [-6.378, -5.511, 8.052], [-4.774, -2.757, 8.06], [-3.184, 5.54, 8.074], [-6.377, -0.014, 8.092], [-4.784, 2.753, 8.098], [-1.619, 2.753, 8.106], [-3.191, -0.005, 8.113], [-6.375, -5.482, 10.002], [-4.755, -2.76, 10.012], [-3.175, 5.571, 10.046], [-6.378, -0.029, 10.073], [-4.796, 2.753, 10.076], [-1.652, 2.744, 10.093], [-3.191, -0.022, 10.096], [-6.37, -3.648, 10.614], [-4.764, 4.61, 10.626], [-1.621, 4.6, 10.657], [-6.41, 1.845, 10.64], [-1.562, -0.871, 10.681], [-4.773, -0.952, 10.718], [-3.245, 1.807, 10.801], [-6.061, -3.246, 12.861], [-6.9, 1.576, 12.871], [-4.36, 4.701, 12.93], [-2.287, 4.497, 12.977], [-0.913, -0.519, 12.994], [-3.634, 1.317, 13.017], [-5.149, -1.334, 13.01], [-1.784, 2.408, 13.657], [-5.222, 2.742, 13.833], [-4.068, -2.232, 15.016], [-0.838, 0.55, 15.111], [-1.738, 4.718, 15.232], [-6.546, 3.851, 15.379], [-1.599, 2.528, 16.055], [-6.378, 0.345, 16.062], [-3.666, 5.627, 16.075], [-5.081, -1.084, 16.745], [-1.438, -0.831, 16.792], [-3.481, 2.186, 16.78], [-6.425, 3.706, 17.427], [-3.321, 0.108, 18.021], [-7.27, 1.453, 18.02], [-4.079, 4.174, 18.022], [-6.41, -2.703, 18.065], [-1.663, 4.674, 18.642], [-3.11, -2.088, 19.321], [-1.493, 1.266, 19.318], [-5.183, 0.998, 19.342], [-0.254, -0.21, 19.995], [-4.531, 2.808, 20.037], [-4.987, -2.461, 20.021], [-1.659, 4.684, 20.664], [-6.427, 3.746, 21.333], [-2.442, 2.366, 21.302], [-5.661, -0.395, 21.265], [-3.278, 6.526, 21.306], [-3.295, 0.035, 21.86]]}, "structure_relaxed_in_r2scan": {"lattice_angstrom": [[-1.594, 8.284, 0.0], [-6.377, -5.523, 0.0], [-1.982, -2.819, 37.445]], "species": ["S", "S", "S", "S", "S", "S", "S", "Cu", "Cu", "Cu", "Cu", "S", "S", "S", "S", "S", "Ga", "Ga", "Cu", "Ga", "Ga", "Ga", "N", "N", "N", "N", "N", "N", "N", "Ga", "Ga", "Ga", "Ga", "Ga", "Ga", "Ga", "N", "N", "N", "N", "N", "N", "N", "Ga", "Ga", "Ga", "Ga", "Ga", "Ga", "Ga", "N", "N", "N", "N", "N", "N", "N", "Ga", "Ga", "Ga", "Ga", "Ga", "Ga", "Ga", "N", "N", "N", "N", "N", "N", "N", "Ga", "Ga", "Ga", "Ga", "Ga", "Ga", "Ga", "N", "N", "N", "N", "N", "N", "N", "Ga", "Ga", "Ga", "Ga", "Ga", "Ga", "Ga", "N", "N", "N", "N", "N", "N", "N", "Ga", "Ga", "Ga", "Ga", "Ga", "Ga", "Ga", "N", "N", "N", "N", "N", "N", "N", "Ga", "Ga", "Ga", "Ga", "Ga", "Ga", "Ga", "N", "N", "N", "N", "N", "N", "N", "Ga", "Ga", "Ga", "Ga", "Ga", "Ga", "Ga", "S", "S", "S", "S", "S", "S", "S", "Cu", "Cu", "Cu", "Cu", "Cu", "S", "S", "S", "S", "S", "S", "S", "S", "Cu", "Cu", "Cu", "Cu", "S", "S", "S", "S", "S", "S", "S", "S", "Cu", "Cu", "Cu", "Cu", "S"], "cartesian_positions_angstrom": [[-4.281, 4.579, -14.832], [-4.779, -0.765, -14.801], [-1.025, -0.436, -14.773], [-4.134, 1.112, -14.25], [-6.195, 4.183, -14.154], [-1.286, 6.407, -14.132], [-1.348, 2.901, -13.492], [-2.657, 4.822, -13.219], [-5.869, 2.13, -13.149], [-5.472, -2.274, -13.11], [-2.135, 0.73, -13.09], [-3.276, -0.036, -11.254], [-7.948, 2.739, -11.144], [-4.82, 2.747, -11.108], [-2.966, 5.127, -11.039], [-5.321, -2.152, -10.885], [-1.697, -1.093, -10.101], [-2.899, 1.921, -10.065], [-5.096, 4.749, -10.066], [-0.386, 1.908, -9.989], [-7.279, -0.764, -9.933], [-6.335, 1.518, -9.955], [-1.6, -0.954, -8.182], [-3.19, 1.851, -8.123], [-1.522, 4.584, -8.079], [-6.403, -3.703, -8.081], [-4.81, 4.617, -8.097], [-6.371, 1.833, -8.053], [-4.81, -0.91, -7.978], [-4.786, -2.729, -7.489], [-3.195, 5.479, -7.521], [-3.231, -0.023, -7.513], [-4.782, 2.798, -7.493], [-0.013, -0.016, -7.484], [-1.6, 2.755, -7.421], [-6.323, -0.008, -7.352], [-4.792, -2.776, -5.492], [-6.384, 0.01, -5.425], [-3.168, 0.001, -5.519], [-4.778, 2.756, -5.516], [-0.007, -0.007, -5.525], [-1.6, 2.763, -5.484], [-3.183, 5.518, -5.539], [-6.376, -3.687, -4.877], [-1.605, 4.606, -4.864], [-4.768, -0.93, -4.888], [-6.376, 1.856, -4.87], [-1.594, -0.929, -4.886], [-3.193, 1.83, -4.877], [-4.784, 4.6, -4.893], [-6.377, -3.682, -2.917], [-1.594, 4.602, -2.917], [-4.783, -0.92, -2.917], [-6.377, 1.841, -2.917], [-1.594, -0.92, -2.917], [-3.188, 1.841, -2.917], [-4.783, 4.602, -2.917], [-4.783, -2.761, -2.277], [-6.377, 0.0, -2.277], [-3.188, 0.0, -2.277], [-4.783, 2.761, -2.277], [0.0, 0.0, -2.277], [-1.594, 2.761, -2.277], [-3.188, 5.522, -2.277], [-4.783, -2.761, -0.32], [-6.377, 0.0, -0.32], [-3.188, 0.0, -0.32], [-4.783, 2.761, -0.32], [0.0, 0.0, -0.32], [-1.594, 2.761, -0.32], [-3.188, 5.522, -0.32], [-6.377, -3.682, 0.32], [-1.594, 4.602, 0.32], [-4.783, -0.92, 0.32], [-6.377, 1.841, 0.32], [-1.594, -0.92, 0.32], [-3.188, 1.841, 0.32], [-4.783, 4.602, 0.32], [-6.377, -3.682, 2.277], [-1.594, 4.602, 2.277], [-4.783, -0.92, 2.277], [-6.377, 1.841, 2.277], [-1.594, -0.92, 2.277], [-3.188, 1.841, 2.277], [-4.783, 4.602, 2.277], [-4.783, -2.761, 2.917], [-6.377, 0.0, 2.917], [-3.188, 0.0, 2.917], [-4.783, 2.761, 2.917], [0.0, 0.0, 2.917], [-1.594, 2.761, 2.917], [-3.188, 5.522, 2.917], [-4.781, -2.761, 4.881], [-6.379, -0.004, 4.879], [-3.19, 0.001, 4.874], [-4.782, 2.757, 4.879], [0.001, 0.002, 4.881], [-1.6, 2.761, 4.878], [-3.187, 5.522, 4.879], [-6.382, -3.675, 5.499], [-1.595, 4.599, 5.506], [-4.781, -0.917, 5.501], [-6.376, 1.836, 5.502], [-1.599, -0.918, 5.496], [-3.191, 1.836, 5.509], [-4.78, 4.597, 5.5], [-1.6, -0.912, 7.453], [-4.778, -0.916, 7.46], [-6.387, -3.665, 7.46], [-4.773, 4.592, 7.462], [-3.196, 1.827, 7.473], [-6.376, 1.829, 7.465], [-1.598, 4.595, 7.472], [-6.377, -5.513, 8.053], [-4.773, -2.759, 8.063], [-3.185, 5.538, 8.077], [-6.376, -0.017, 8.097], [-4.783, 2.75, 8.1], [-1.619, 2.754, 8.109], [-3.19, -0.008, 8.118], [-6.374, -5.484, 9.992], [-4.756, -2.764, 10.006], [-3.178, 5.569, 10.039], [-6.379, -0.032, 10.068], [-4.796, 2.749, 10.067], [-1.65, 2.747, 10.086], [-3.193, -0.024, 10.092], [-6.371, -3.651, 10.617], [-4.765, 4.608, 10.635], [-1.626, 4.602, 10.668], [-6.412, 1.845, 10.65], [-1.562, -0.87, 10.694], [-4.776, -0.958, 10.729], [-3.243, 1.805, 10.808], [-6.103, -3.254, 12.855], [-6.907, 1.56, 12.859], [-4.394, 4.664, 12.927], [-2.317, 4.547, 12.98], [-0.935, -0.527, 12.976], [-3.589, 1.315, 13.017], [-5.146, -1.35, 13.008], [-1.793, 2.48, 13.745], [-5.205, 2.667, 13.89], [-4.085, -2.25, 15.033], [-0.848, 0.563, 15.092], [-1.763, 4.712, 15.22], [-6.545, 3.813, 15.39], [-1.588, 2.541, 16.079], [-6.386, 0.317, 16.075], [-3.683, 5.613, 16.097], [-5.101, -1.119, 16.759], [-1.459, -0.828, 16.772], [-3.471, 2.188, 16.798], [-6.429, 3.654, 17.43], [-3.322, 0.104, 18.01], [-7.26, 1.445, 18.015], [-4.078, 4.187, 18.035], [-6.393, -2.731, 18.091], [-1.626, 4.735, 18.67], [-3.103, -2.064, 19.336], [-1.457, 1.29, 19.335], [-5.137, 1.009, 19.371], [-0.249, -0.202, 20.006], [-4.498, 2.826, 20.046], [-4.965, -2.466, 20.036], [-1.63, 4.716, 20.677], [-6.41, 3.781, 21.377], [-2.427, 2.396, 21.327], [-5.624, -0.375, 21.279], [-3.257, 6.569, 21.312], [-3.286, 0.1, 21.897]]}}, {"contact_face": "(210)", "contact_strains_percent": [-1.4, -4.5], "area_angstrom2": 70.4, "formula": "Cu19Ga72N69S41", "electron_barrier_eV": 0.76, "hole_barrier_eV": 2.4, "interface_energy_J_per_m2": 0.8, "rough_electron_barrier_at_the_opposite_face_eV": null, "k_mesh": [6, 2, 1], "largest_force_eV_per_angstrom": 0.08, "relaxation_settled": true, "thickest_mixed_layer_angstrom": 0.0, "contact_atoms": 60, "contact_atoms_over_3.6_angstrom_from_the_semiconductors": 42, "structure_from_the_learned_potential": {"lattice_angstrom": [[0.0, 5.523, 0.0], [-12.754, 0.0, 0.0], [-4.931, 0.398, 38.094]], "species": ["Cu", "Cu", "S", "S", "S", "S", "Cu", "Cu", "S", "S", "S", "S", "Cu", "Cu", "S", "Cu", "S", "S", "S", "S", "N", "N", "N", "N", "N", "Ga", "Ga", "Ga", "Ga", "Ga", "Ga", "Ga", "Ga", "N", "N", "N", "N", "N", "N", "N", "N", "Ga", "Ga", "Ga", "Ga", "Ga", "Ga", "Ga", "Ga", "N", "N", "N", "N", "N", "N", "N", "N", "Ga", "Ga", "Ga", "Ga", "Ga", "Ga", "Ga", "Ga", "N", "N", "N", "N", "N", "N", "N", "N", "Ga", "Ga", "Ga", "Ga", "Ga", "Ga", "Ga", "Ga", "N", "N", "N", "N", "N", "N", "N", "N", "Ga", "Ga", "Ga", "Ga", "Ga", "Ga", "Ga", "Ga", "N", "N", "N", "N", "N", "N", "N", "N", "Ga", "Ga", "Ga", "Ga", "Ga", "Ga", "Ga", "Ga", "N", "N", "N", "N", "N", "N", "N", "N", "Ga", "Ga", "Ga", "Ga", "Ga", "Ga", "Ga", "Ga", "N", "N", "N", "N", "N", "N", "N", "N", "Ga", "Ga", "Ga", "Ga", "Ga", "Ga", "Ga", "Ga", "N", "N", "N", "N", "N", "N", "N", "N", "Ga", "Ga", "Ga", "Ga", "Ga", "Ga", "Ga", "Ga", "S", "S", "S", "S", "S", "S", "Cu", "Cu", "S", "S", "Cu", "Cu", "S", "S", "S", "S", "Cu", "Cu", "S", "S", "S", "S", "Cu", "Cu", "S", "S", "S", "S", "Cu", "Cu", "S", "S", "S", "S", "Cu", "Cu", "S", "S", "S", "S"], "cartesian_positions_angstrom": [[-5.158, 3.015, -16.772], [-11.551, 0.468, -16.764], [-5.994, 0.903, -16.353], [-12.382, 2.571, -16.336], [-9.387, 1.004, -15.925], [-3.135, 2.467, -15.715], [-9.008, 3.204, -15.628], [-2.602, 0.303, -15.173], [-8.736, 5.167, -14.519], [-3.066, 3.762, -14.064], [-0.872, 1.077, -13.673], [-6.598, 2.712, -13.622], [-4.65, 3.089, -12.643], [-1.663, 2.89, -12.62], [-12.677, 5.196, -12.512], [-9.194, 0.267, -12.539], [-8.264, 2.574, -12.466], [-6.421, 5.505, -11.247], [-3.151, 0.024, -11.202], [-11.134, 2.738, -11.2], [-0.013, 5.495, -10.762], [-7.969, 2.729, -10.723], [-4.763, 2.786, -10.687], [-1.586, 2.772, -10.664], [-9.564, 0.012, -10.662], [-0.105, 1.802, -10.08], [-6.307, 1.917, -10.08], [-11.125, 4.697, -10.06], [-3.186, 1.971, -10.055], [-8.077, 4.56, -10.05], [-1.521, 4.527, -10.021], [-4.779, 4.538, -10.024], [-9.499, 1.755, -9.97], [-12.742, 1.822, -8.137], [-6.384, 1.841, -8.136], [-11.168, 4.599, -8.124], [-7.963, 4.587, -8.118], [-3.186, 1.843, -8.104], [-4.781, 4.62, -8.105], [-1.587, 4.614, -8.096], [-9.555, 1.848, -8.069], [-1.588, 2.757, -7.458], [-6.38, 0.009, -7.463], [-11.168, 2.761, -7.462], [-4.78, 2.76, -7.457], [-3.182, 0.016, -7.453], [-9.564, 5.509, -7.444], [0.004, 0.002, -7.437], [-7.954, 2.761, -7.43], [-9.564, -0.004, -5.512], [-11.162, 2.762, -5.522], [-6.378, 0.003, -5.523], [-7.966, 2.761, -5.504], [-3.188, 0.0, -5.514], [-4.784, 2.763, -5.518], [0.004, 0.001, -5.507], [-1.589, 2.761, -5.518], [-11.158, 4.599, -4.857], [0.001, 1.843, -4.858], [-7.966, 4.604, -4.857], [-9.567, 1.841, -4.862], [-4.782, 4.604, -4.863], [-6.371, 1.84, -4.857], [-1.595, 4.602, -4.86], [-3.186, 1.843, -4.863], [-11.16, 4.602, -2.917], [0.0, 1.841, -2.917], [-7.971, 4.602, -2.917], [-9.565, 1.841, -2.917], [-4.783, 4.602, -2.917], [-6.377, 1.841, -2.917], [-1.594, 4.602, -2.917], [-3.188, 1.841, -2.917], [-9.565, 0.0, -2.277], [-11.16, 2.761, -2.277], [-6.377, 0.0, -2.277], [-7.971, 2.761, -2.277], [-3.188, 0.0, -2.277], [-4.783, 2.761, -2.277], [0.0, 0.0, -2.277], [-1.594, 2.761, -2.277], [-9.565, 0.0, -0.32], [-11.16, 2.761, -0.32], [-6.377, 0.0, -0.32], [-7.971, 2.761, -0.32], [-3.188, 0.0, -0.32], [-4.783, 2.761, -0.32], [0.0, 0.0, -0.32], [-1.594, 2.761, -0.32], [-11.16, 4.602, 0.32], [0.0, 1.841, 0.32], [-7.971, 4.602, 0.32], [-9.565, 1.841, 0.32], [-4.783, 4.602, 0.32], [-6.377, 1.841, 0.32], [-1.594, 4.602, 0.32], [-3.188, 1.841, 0.32], [-11.16, 4.602, 2.277], [0.0, 1.841, 2.277], [-7.971, 4.602, 2.277], [-9.565, 1.841, 2.277], [-4.783, 4.602, 2.277], [-6.377, 1.841, 2.277], [-1.594, 4.602, 2.277], [-3.188, 1.841, 2.277], [-9.565, 0.0, 2.917], [-11.16, 2.761, 2.917], [-6.377, 0.0, 2.917], [-7.971, 2.761, 2.917], [-3.188, 0.0, 2.917], [-4.783, 2.761, 2.917], [0.0, 0.0, 2.917], [-1.594, 2.761, 2.917], [-9.569, 0.001, 4.882], [-11.157, 2.757, 4.87], [-6.377, 0.005, 4.879], [-7.972, 2.763, 4.877], [-3.194, -0.002, 4.876], [-4.786, 2.763, 4.885], [0.002, -0.003, 4.877], [-1.591, 2.754, 4.884], [-11.161, 4.59, 5.501], [0.016, 1.837, 5.501], [-7.97, 4.605, 5.5], [-9.566, 1.845, 5.504], [-4.789, 4.606, 5.503], [-6.385, 1.844, 5.506], [-1.597, 4.603, 5.483], [-3.192, 1.837, 5.496], [-1.607, 4.6, 7.447], [-7.966, 4.616, 7.462], [-11.172, 4.574, 7.468], [-9.565, 1.849, 7.473], [-6.391, 1.856, 7.481], [-12.722, 1.83, 7.476], [-4.792, 4.61, 7.482], [-3.194, 1.831, 7.478], [-1.57, 2.757, 8.02], [-9.58, 5.52, 8.049], [-4.796, 2.768, 8.063], [-3.188, 5.504, 8.079], [-0.009, 5.502, 8.069], [-7.988, 2.788, 8.1], [-6.388, 0.02, 8.104], [-11.137, 2.752, 8.143], [-9.612, 5.504, 9.977], [-1.562, 2.743, 9.972], [-0.043, 5.483, 10.019], [-4.764, 2.774, 10.068], [-7.991, 2.827, 10.07], [-6.368, 0.048, 10.081], [-3.186, 5.518, 10.113], [-11.114, 2.737, 10.214], [-3.152, 1.858, 10.448], [-0.01, 1.8, 10.65], [-11.184, 4.639, 10.67], [-4.796, 4.619, 10.69], [-6.402, 1.904, 10.705], [-8.005, 4.677, 10.714], [-9.469, 1.755, 10.746], [-1.593, 4.554, 10.737], [-8.317, 0.518, 12.61], [-6.585, 2.819, 12.874], [-0.247, 1.405, 12.902], [-1.788, 3.917, 12.89], [-11.462, 5.467, 12.945], [-5.09, 4.294, 12.984], [-12.402, 3.497, 13.636], [-6.01, 0.75, 13.679], [-3.738, 1.376, 13.987], [-10.16, 2.912, 13.995], [-3.377, 3.526, 14.737], [-9.745, 0.77, 14.726], [-9.577, 4.116, 15.525], [-3.194, 0.185, 15.53], [-6.572, 0.169, 15.864], [-0.176, 4.111, 15.89], [-7.397, 3.567, 16.307], [-1.006, 0.717, 16.333], [-1.736, 2.903, 16.358], [-8.123, 1.386, 16.345], [-11.475, 1.326, 16.634], [-5.128, 2.95, 16.633], [-4.781, 0.762, 17.367], [-11.188, 3.518, 17.427], [-10.96, 0.172, 18.221], [-4.61, 4.125, 18.209], [-7.91, 4.114, 18.624], [-1.565, 0.174, 18.61], [-2.366, 3.532, 18.816], [-8.729, 0.748, 18.875], [-9.505, 2.921, 19.043], [-3.162, 1.368, 19.026], [-6.526, 1.376, 19.479], [-12.838, 2.924, 19.31], [-12.589, 0.776, 20.142], [-6.191, 3.548, 20.174], [-6.008, 0.18, 21.053], [-12.309, 4.095, 20.893], [-3.032, 4.18, 21.209], [-9.359, 0.108, 21.297]]}, "structure_relaxed_in_r2scan": {"lattice_angstrom": [[0.0, 5.523, 0.0], [-12.754, 0.0, 0.0], [-5.065, 0.359, 38.516]], "species": ["Cu", "Cu", "S", "S", "S", "S", "Cu", "Cu", "S", "S", "S", "S", "Cu", "Cu", "S", "Cu", "S", "S", "S", "S", "N", "N", "N", "N", "N", "Ga", "Ga", "Ga", "Ga", "Ga", "Ga", "Ga", "Ga", "N", "N", "N", "N", "N", "N", "N", "N", "Ga", "Ga", "Ga", "Ga", "Ga", "Ga", "Ga", "Ga", "N", "N", "N", "N", "N", "N", "N", "N", "Ga", "Ga", "Ga", "Ga", "Ga", "Ga", "Ga", "Ga", "N", "N", "N", "N", "N", "N", "N", "N", "Ga", "Ga", "Ga", "Ga", "Ga", "Ga", "Ga", "Ga", "N", "N", "N", "N", "N", "N", "N", "N", "Ga", "Ga", "Ga", "Ga", "Ga", "Ga", "Ga", "Ga", "N", "N", "N", "N", "N", "N", "N", "N", "Ga", "Ga", "Ga", "Ga", "Ga", "Ga", "Ga", "Ga", "N", "N", "N", "N", "N", "N", "N", "N", "Ga", "Ga", "Ga", "Ga", "Ga", "Ga", "Ga", "Ga", "N", "N", "N", "N", "N", "N", "N", "N", "Ga", "Ga", "Ga", "Ga", "Ga", "Ga", "Ga", "Ga", "N", "N", "N", "N", "N", "N", "N", "N", "Ga", "Ga", "Ga", "Ga", "Ga", "Ga", "Ga", "Ga", "S", "S", "S", "S", "S", "S", "Cu", "Cu", "S", "S", "Cu", "Cu", "S", "S", "S", "S", "Cu", "Cu", "S", "S", "S", "S", "Cu", "Cu", "S", "S", "S", "S", "Cu", "Cu", "S", "S", "S", "S", "Cu", "Cu", "S", "S", "S", "S"], "cartesian_positions_angstrom": [[-5.223, 2.934, -16.826], [-11.626, 0.472, -16.893], [-6.064, 0.814, -16.499], [-12.446, 2.577, -16.525], [-9.633, 1.102, -15.798], [-3.293, 2.354, -15.639], [-9.114, 3.285, -15.647], [-2.573, 0.227, -15.16], [-8.891, 5.21, -14.521], [-3.071, 3.73, -14.094], [-0.824, 1.055, -13.684], [-6.519, 2.454, -13.568], [-4.617, 3.104, -12.634], [-1.733, 2.79, -12.631], [-12.51, 5.297, -12.526], [-9.551, -0.056, -12.532], [-8.185, 2.799, -12.503], [-6.426, 5.511, -11.224], [-3.141, 0.035, -11.189], [-11.132, 2.748, -11.189], [0.014, 5.509, -10.725], [-7.952, 2.747, -10.684], [-4.756, 2.794, -10.65], [-1.584, 2.771, -10.652], [-9.578, -0.016, -10.613], [-0.098, 1.805, -10.089], [-6.31, 1.93, -10.096], [-11.138, 4.684, -10.018], [-3.18, 1.979, -10.049], [-8.068, 4.562, -10.038], [-1.504, 4.531, -10.057], [-4.78, 4.55, -10.031], [-9.472, 1.753, -10.028], [-12.743, 1.827, -8.122], [-6.378, 1.845, -8.124], [-11.17, 4.596, -8.082], [-7.963, 4.596, -8.088], [-3.181, 1.848, -8.083], [-4.778, 4.624, -8.092], [-1.585, 4.614, -8.1], [-9.555, 1.846, -8.085], [-1.584, 2.763, -7.468], [-6.376, 0.014, -7.465], [-11.161, 2.751, -7.467], [-4.78, 2.763, -7.467], [-3.177, 0.015, -7.462], [-9.562, 5.518, -7.453], [-0.002, 0.004, -7.441], [-7.958, 2.759, -7.446], [-9.564, -0.002, -5.505], [-11.158, 2.759, -5.512], [-6.376, 0.004, -5.511], [-7.967, 2.761, -5.5], [-3.185, 0.001, -5.507], [-4.783, 2.765, -5.512], [0.002, 0.002, -5.498], [-1.587, 2.763, -5.512], [-11.158, 4.6, -4.867], [0.002, 1.844, -4.865], [-7.966, 4.604, -4.867], [-9.564, 1.841, -4.868], [-4.781, 4.605, -4.871], [-6.372, 1.843, -4.865], [-1.594, 4.602, -4.867], [-3.185, 1.844, -4.873], [-11.16, 4.602, -2.917], [0.0, 1.841, -2.917], [-7.971, 4.602, -2.917], [-9.565, 1.841, -2.917], [-4.783, 4.602, -2.917], [-6.377, 1.841, -2.917], [-1.594, 4.602, -2.917], [-3.188, 1.841, -2.917], [-9.565, 0.0, -2.277], [-11.16, 2.761, -2.277], [-6.377, 0.0, -2.277], [-7.971, 2.761, -2.277], [-3.188, 0.0, -2.277], [-4.783, 2.761, -2.277], [0.0, 0.0, -2.277], [-1.594, 2.761, -2.277], [-9.565, 0.0, -0.32], [-11.16, 2.761, -0.32], [-6.377, 0.0, -0.32], [-7.971, 2.761, -0.32], [-3.188, 0.0, -0.32], [-4.783, 2.761, -0.32], [0.0, 0.0, -0.32], [-1.594, 2.761, -0.32], [-11.16, 4.602, 0.32], [0.0, 1.841, 0.32], [-7.971, 4.602, 0.32], [-9.565, 1.841, 0.32], [-4.783, 4.602, 0.32], [-6.377, 1.841, 0.32], [-1.594, 4.602, 0.32], [-3.188, 1.841, 0.32], [-11.16, 4.602, 2.277], [0.0, 1.841, 2.277], [-7.971, 4.602, 2.277], [-9.565, 1.841, 2.277], [-4.783, 4.602, 2.277], [-6.377, 1.841, 2.277], [-1.594, 4.602, 2.277], [-3.188, 1.841, 2.277], [-9.565, 0.0, 2.917], [-11.16, 2.761, 2.917], [-6.377, 0.0, 2.917], [-7.971, 2.761, 2.917], [-3.188, 0.0, 2.917], [-4.783, 2.761, 2.917], [0.0, 0.0, 2.917], [-1.594, 2.761, 2.917], [-9.551, 0.01, 4.869], [-11.136, 2.766, 4.85], [-6.355, 0.02, 4.872], [-7.952, 2.775, 4.867], [-3.184, 0.014, 4.857], [-4.77, 2.783, 4.871], [0.014, 0.003, 4.86], [-1.577, 2.769, 4.869], [-11.146, 4.598, 5.496], [0.034, 1.848, 5.491], [-7.946, 4.619, 5.504], [-9.546, 1.858, 5.505], [-4.764, 4.622, 5.528], [-6.358, 1.862, 5.522], [-1.593, 4.622, 5.492], [-3.181, 1.85, 5.5], [-1.598, 4.636, 7.431], [-7.93, 4.639, 7.448], [-11.141, 4.584, 7.438], [-9.529, 1.868, 7.452], [-6.344, 1.888, 7.478], [-12.684, 1.844, 7.43], [-4.747, 4.644, 7.49], [-3.168, 1.862, 7.442], [-1.542, 2.774, 8.003], [-9.553, 5.534, 8.045], [-4.734, 2.798, 8.12], [-3.159, 5.576, 8.151], [0.016, 5.516, 8.051], [-7.949, 2.808, 8.107], [-6.347, 0.046, 8.12], [-11.108, 2.762, 8.142], [-9.584, 5.519, 9.951], [-1.473, 2.774, 9.887], [0.004, 5.494, 9.974], [-4.69, 2.828, 10.08], [-7.946, 2.847, 10.058], [-6.333, 0.087, 10.077], [-3.144, 5.634, 10.162], [-11.066, 2.743, 10.173], [-3.031, 2.014, 10.75], [0.032, 1.812, 10.622], [-11.155, 4.641, 10.67], [-4.745, 4.673, 10.732], [-6.325, 1.951, 10.704], [-7.97, 4.703, 10.714], [-9.427, 1.769, 10.747], [-1.563, 4.582, 10.684], [-8.359, 0.494, 12.59], [-6.598, 2.786, 12.862], [-0.277, 1.231, 12.822], [-2.109, 3.433, 12.596], [-11.552, 5.212, 12.912], [-5.165, 4.313, 12.994], [-12.467, 3.258, 13.775], [-6.156, 0.723, 13.777], [-3.926, 1.322, 14.189], [-10.227, 2.714, 14.137], [-3.288, 3.462, 14.658], [-9.632, 0.59, 14.646], [-9.68, 4.028, 15.598], [-3.315, 0.025, 15.625], [-6.652, 0.038, 15.943], [-0.274, 4.028, 15.89], [-7.522, 3.47, 16.547], [-1.114, 0.603, 16.522], [-1.826, 2.775, 16.3], [-8.205, 1.295, 16.307], [-11.699, 1.288, 16.94], [-5.381, 2.783, 17.011], [-4.805, 0.615, 17.484], [-11.168, 3.46, 17.479], [-11.144, 0.036, 18.442], [-4.794, 4.054, 18.48], [-8.078, 4.08, 18.825], [-1.708, 0.02, 18.783], [-2.53, 3.434, 19.218], [-8.929, 0.633, 19.347], [-9.654, 2.82, 19.187], [-3.292, 1.267, 19.168], [-6.843, 1.38, 19.968], [-13.107, 2.737, 19.74], [-12.6, 0.576, 20.283], [-6.27, 3.545, 20.354], [-6.216, 0.13, 21.448], [-12.544, 3.97, 21.252], [-3.217, 4.169, 21.49], [-9.558, -0.035, 21.601]]}}], "notes_on_the_results": {"why_null": "Values of rough_electron_barrier_at_the_opposite_face_eV that aren't known to be sound are left out.", "notes": ["the search could add or remove atoms at the chemical potentials given, as if from a reservoir, and the interface energy includes what that gained; had the two crystals been their only source, with pure elements left over, the same cells would give 0.96 J/m², or less if those elements reacted in turn"]}, "run_times": ["structure search with the learned potential PET-MAD, 5 runs (171 to 201 atoms): 690 to 1,508 s each on 16 vCPUs (AMD EPYC, Intel Xeon).", "r²SCAN relaxation in our DFT code, 3 runs (171 to 201 atoms): 169 to 1,275 s each on 16 vCPUs (Intel Xeon).", "r²SCAN single point in our DFT code (183 atoms): 1,708 s on 16 vCPUs (Intel Xeon).", "r²SCAN single point in our DFT code, 2 runs (171 to 201 atoms): 636 to 683 s each on 16 vCPUs (Intel Xeon).", "structure search with the learned potential PET-MAD (200 atoms): 1,264 s on 16 vCPUs (AMD EPYC)."]}